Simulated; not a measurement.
{"formula": "Ba6Te5Se", "space_group": "C2/m", "property": "infrared spectrum", "method": {"name": "r²SCAN+rVV10, from the harmonic vibrations at Γ and the Born charges, with the response to a field in r²SCAN", "program": "dft", "known_error": "In our tests of r²SCAN on 200 measured infrared and Raman lines of 41 crystals, half of the frequencies were within 1.6% and nine in ten within 7%, soft ones worst, but no intensity was compared with a measurement."}, "notes": ["By symmetry, the optical modes are 7Ag + 8Bg, seen in Raman spectra alone; and 7Au + 11Bu, seen in infrared spectra alone.", "Only a few kinds of bond are examined in naming a mode's motion, so it may also stretch others.", "The lines are at their harmonic, transverse frequencies. Stability away from Γ wasn't calculated. Intensities are areas, averaged over directions and for a mole of the formula as it's written. A relative one has the largest as 100, and is null where symmetry forbids the line. Brackets give the direction of the field that is absorbed. Only the main shares of the kinetic energy are given.", "The values leave out spin–orbit coupling.", "The remaining notes are on the crystal's structure and ground state.", "The gap in r²SCAN+rVV10 is typically 20 to 30% too narrow, by our tests.", "With spin–orbit coupling a gap in r²SCAN+rVV10 is usually too narrow, so it needn't be nearer the real one than the gap without."], "caution": "Some of these results are doubtful; see the notes after them.", "values": {"infrared_active_lines": 18, "strongest_line_cm-1": 102, "its_intensity_km_per_mol": 328, "total_intensity_km_per_mol": 1795, "highest_polar_longitudinal_frequency_cm-1": 147, "lines": [{"frequency_cm-1": 57, "symmetry": "Bg", "relative_intensity": null, "raman_active": true, "kinetic_energy": "Ba 55%, Te 45%"}, {"frequency_cm-1": 59, "symmetry": "Bg", "relative_intensity": null, "raman_active": true, "kinetic_energy": "Ba 63%, Te 37%"}, {"frequency_cm-1": 60, "symmetry": "Ag", "relative_intensity": null, "raman_active": true, "kinetic_energy": "Ba 67%, Te 33%"}, {"frequency_cm-1": 62, "symmetry": "Bu (⊥ b)", "relative_intensity": 0, "raman_active": false, "kinetic_energy": "Ba 51%, Te 47%"}, {"frequency_cm-1": 63, "symmetry": "Bg", "relative_intensity": null, "raman_active": true, "kinetic_energy": "Ba 61%, Te 39%"}, {"frequency_cm-1": 64, "symmetry": "Bu (⊥ b)", "relative_intensity": 0, "raman_active": false, "kinetic_energy": "Ba 57%, Te 41%"}, {"frequency_cm-1": 65, "symmetry": "Au (∥ b)", "relative_intensity": 1, "raman_active": false, "kinetic_energy": "Ba 60%, Te 38%"}, {"frequency_cm-1": 68, "symmetry": "Bu (⊥ b)", "relative_intensity": 6, "raman_active": false, "kinetic_energy": "Ba 74%, Te 20%"}, {"frequency_cm-1": 71, "symmetry": "Ag", "relative_intensity": null, "raman_active": true, "kinetic_energy": "Ba 85%, Te 15%"}, {"frequency_cm-1": 73, "symmetry": "Bg", "relative_intensity": null, "raman_active": true, "kinetic_energy": "Ba 82%, Te 18%"}, {"frequency_cm-1": 83, "symmetry": "Bu (⊥ b)", "relative_intensity": 26, "raman_active": false, "kinetic_energy": "Te 69%, Ba 26%", "motion": "stretches Ba–Te"}, {"frequency_cm-1": 85, "symmetry": "Au (∥ b)", "relative_intensity": 5, "raman_active": false, "kinetic_energy": "Te 89%"}, {"frequency_cm-1": 86, "symmetry": "Ag", "relative_intensity": null, "raman_active": true, "kinetic_energy": "Ba 72%, Te 28%"}, {"frequency_cm-1": 86, "symmetry": "Au (∥ b)", "relative_intensity": 22, "raman_active": false, "kinetic_energy": "Ba 58%, Te 42%"}, {"frequency_cm-1": 87, "symmetry": "Ag", "relative_intensity": null, "raman_active": true, "kinetic_energy": "Te 54%, Ba 46%"}, {"frequency_cm-1": 88, "symmetry": "Bu (⊥ b)", "relative_intensity": 19, "raman_active": false, "kinetic_energy": "Te 83%"}, {"frequency_cm-1": 90, "symmetry": "Bg", "relative_intensity": null, "raman_active": true, "kinetic_energy": "Te 59%, Ba 41%", "motion": "stretches Ba–Te"}, {"frequency_cm-1": 91, "symmetry": "Bg", "relative_intensity": null, "raman_active": true, "kinetic_energy": "Te 92%"}, {"frequency_cm-1": 94, "symmetry": "Au (∥ b)", "relative_intensity": 15, "raman_active": false, "kinetic_energy": "Ba 84%"}, {"frequency_cm-1": 95, "symmetry": "Bu (⊥ b)", "relative_intensity": 19, "raman_active": false, "kinetic_energy": "Te 43%, Se 33%, Ba 24%"}, {"frequency_cm-1": 96, "symmetry": "Bu (⊥ b)", "relative_intensity": 63, "raman_active": false, "kinetic_energy": "Te 51%, Ba 40%", "motion": "stretches Ba–Te"}, {"frequency_cm-1": 101, "symmetry": "Au (∥ b)", "relative_intensity": 93, "raman_active": false, "kinetic_energy": "Se 58%, Ba 36%", "motion": "stretches Ba–Se and Ba–Te"}, {"frequency_cm-1": 102, "symmetry": "Bu (⊥ b)", "relative_intensity": 100, "raman_active": false, "kinetic_energy": "Se 65%, Ba 23%", "motion": "stretches Ba–Se"}, {"frequency_cm-1": 102, "symmetry": "Ag", "relative_intensity": null, "raman_active": true, "kinetic_energy": "Ba 67%, Te 33%", "motion": "stretches Ba–Te"}, {"frequency_cm-1": 105, "symmetry": "Bg", "relative_intensity": null, "raman_active": true, "kinetic_energy": "Te 60%, Ba 40%", "motion": "stretches Ba–Te"}, {"frequency_cm-1": 106, "symmetry": "Au (∥ b)", "relative_intensity": 20, "raman_active": false, "kinetic_energy": "Ba 47%, Te 32%, Se 21%", "motion": "stretches Ba–Te"}, {"frequency_cm-1": 107, "symmetry": "Bu (⊥ b)", "relative_intensity": 77, "raman_active": false, "kinetic_energy": "Te 46%, Ba 29%, Se 25%", "motion": "stretches Ba–Te"}, {"frequency_cm-1": 108, "symmetry": "Bu (⊥ b)", "relative_intensity": 44, "raman_active": false, "kinetic_energy": "Te 49%, Ba 40%", "motion": "stretches Ba–Te"}, {"frequency_cm-1": 109, "symmetry": "Au (∥ b)", "relative_intensity": 27, "raman_active": false, "kinetic_energy": "Ba 56%, Te 39%", "motion": "stretches Ba–Te"}, {"frequency_cm-1": 110, "symmetry": "Ag", "relative_intensity": null, "raman_active": true, "kinetic_energy": "Ba 66%, Te 34%", "motion": "stretches Ba–Te"}, {"frequency_cm-1": 110, "symmetry": "Bu (⊥ b)", "relative_intensity": 9, "raman_active": false, "kinetic_energy": "Te 56%, Se 26%, Ba 18%", "motion": "stretches Ba–Te"}, {"frequency_cm-1": 111, "symmetry": "Bg", "relative_intensity": null, "raman_active": true, "kinetic_energy": "Ba 50%, Te 50%", "motion": "stretches Ba–Te"}, {"frequency_cm-1": 119, "symmetry": "Ag", "relative_intensity": null, "raman_active": true, "kinetic_energy": "Ba 98%"}]}, "structure": {"cell": {"a": 8.513, "b": 14.741, "c": 8.51, "beta": 109.49}, "sites": [["Ba", "4i", 0.2583, 0, 0.745], ["Ba", "8j", 0.2434, 0.3381, 0.7448], ["Te", "2a", 0, 0, 0], ["Te", "4g", 0, 0.3308, 0], ["Te", "4h", 0, 0.1664, 0.5], ["Se", "2d", 0, 0.5, 0.5]], "relaxed_in": "r²SCAN+rVV10", "starting_structure": "a calculated one from the Alexandria database"}, "ground_state": {"method": "r²SCAN+rVV10", "program": "dft", "energy_above_hull_meV_per_atom": 9, "magnetic_order": "none"}, "notes_on_the_results": {"notes": ["The second strongest line, at 101 cm⁻¹, is 93% as strong as the strongest, so a small error could make them change places.", "The Born charges, as means over directions and each element's atoms, are 2.53 for Ba, −2.50 for Te and −2.66 for Se."]}, "run_times": {"this_property": ["r²SCAN+rVV10 finite-difference Γ-point phonons with their ground state (12 atoms, 36 k-points): 2.2 min on 16 vCPUs (AMD EPYC).", "r²SCAN DFPT permittivity and Born charges with their ground state (12 atoms, 36 k-points, further k-points of its own for the field's response): 55 s on 16 vCPUs (AMD EPYC).", "Together these used 50 vCPU-minutes."]}}